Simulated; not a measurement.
{"formula": "CaIn2F8", "space_group": "C2/m", "property": "point defect", "of": {"defect": "Zr on In's site"}, "method": {"name": "HSE06 supercell at one k-point, with the atoms held where r²SCAN left them after a search in PBEsol, and corrected for its size", "program": "VASP 6.6.1, with our DFT code for the band gap and the permittivities, and pydefect 0.10.1 for the correction"}, "notes": ["Charges from +1 to −1 were calculated, in a supercell of 88 atoms whose images lie 11.5 Å apart. There, at one mean-value k-point, away from Γ, VASP relaxed eleven defect structures with PBEsol, and then, with r²SCAN, the best at each charge that the defect held. A relaxation stops, often at its first step in the second functional, once it is predicted to gain under 4 meV more in the first or 8 meV in the second, and that gain is counted. One that runs out of steps may have up to 50 meV left. The size correction (after Kumagai and Oba) uses a static permittivity of 5.0 to 10.6 by axis.", "Each charge's spin was chosen at a k-point that splits degenerate levels, and in PBEsol unless another came close there, so a higher one may be the true one. Only the nearest neighbours are listed, so longer bonds may be left out.", "The remaining notes are on the crystal's structure and ground state.", "The gap of a halide in r²SCAN is typically 25 to 35% too narrow, by our tests."], "caution": "Some of these results are doubtful; see the notes after them.", "values": {"host_band_gap_eV": 6.9, "stable_charges": null, "transition_levels": [{"charges": "+1/-1", "above_valence_band_eV": null, "below_conduction_band_eV": null}]}, "structure": {"cell": {"a": 8.886, "b": 6.689, "c": 5.512, "beta": 103.21}, "sites": [["Ca", "2a", 0, 0, 0], ["In", "4i", 0.3192, 0, 0.5561], ["F", "4i", 0.1883, 0, 0.811], ["F", "4i", 0.438, 0, 0.2683], ["F", "8j", 0.1433, 0.1921, 0.3206]], "relaxed_in": "r²SCAN", "starting_structure": "a calculated one from the Alexandria database"}, "ground_state": {"method": "r²SCAN", "program": "our DFT code", "energy_above_hull_meV_per_atom": 33, "magnetic_order": "none"}, "notes_on_the_results": {"notes": ["VASP then ran HSE06 on three of the defect's structures and on the perfect cell, with the atoms held. Those are the states that were stable in r²SCAN or might become so, with any other spin that lay lowest in PBEsol but that neither of the two could hold, and the hybrid hasn't tested any other charge. The valence-band top is the perfect cell's highest level, moved by r²SCAN's step from its k-point to the true top, and the gap of 6.9 eV is HSE06's by our DFT code.", "As the Fermi level rises through the gap, the defect's charge seems to go from +1 to −1. (+1/−1) isn't settled: at a charge of 0, the study in r²SCAN, with self-interaction taken out, traps its electron, and the hybrid binds it less than that study does, and by under 0.6 eV if at all, on a structure from that study. Whatever that state's energy, the charges +1 and −1 cross 6.44 eV above the valence-band top and 0.47 eV below the conduction-band bottom, so the donor level is at least that deep. The charge of −1 may not be stable at all, since the state at a charge of 0 may lie lower.", "Counting from the valence-band top, the study from r²SCAN's energies, in the same gap, has (+1/0) at 5.51 eV. That study's energy at a charge of 0 isn't plain r²SCAN's, whose self-interaction tends to spread a carrier. The trapped electron's energy is taken from its orbital, as calculated in the same structure without that carrier.", "At a charge of +1, it has 7 F at 1.98 to 2.12 Å, where In had 7 F at 2.02 to 2.20 Å. At a charge of −1, it has 7 F at 1.96 to 2.21 Å, where In had 7 F at 2.02 to 2.20 Å, and one F atom has moved 1.1 Å off its site.", "With self-interaction taken out, the study in r²SCAN traps an electron 1.40 eV from the conduction-band bottom, at a charge of 0. Methods can differ by half an eV or more on such a carrier, even on one structure.", "Where Zr has a partly filled d or f shell, its levels are less sure, since its structures and spins come from semilocal functionals, and a hybrid too can misplace such a shell. At a charge of −1 the extra electrons spread widely from each of the search's usual starting structures that settled in PBEsol, whose conduction band lies too low. So four distorted starting structures were relaxed again at a k-point where that band lies 0.32 eV higher. The lowest structure that kept those electrons localised was relaxed in r²SCAN at the usual k-point, and kept them there too.", "These further numbers aren't settled. A state at a charge of 0 isn't counted, since a carrier is bound less than in r²SCAN with its self-interaction taken out. If it is counted, then by HSE06's own states, at +1, 0 and −1, the metastable (+1/0) lies 0.30 eV below the conduction-band bottom.", "No starting structure put a second electron into the first one's distortion, so a state with two may lie lower than any here, which would deepen its level or add one.", "HSE06 often makes so wide a gap too narrow, by a few tenths of an eV or, in the widest, by over 2 eV, so levels may lie further from one edge or both than is given, and one just inside the true gap may be missed."], "on_the_method": {"known_error": "Twenty donors' levels were 0.13 eV from measured ones on average, but the eight deeper than 0.1 eV were 0.3 off and the worst 1.2."}}, "run_times": {"this_property": ["Our DFT code, r²SCAN single point (11 atoms, 60 k-points): 13 s on 4 vCPUs (Intel Xeon).", "Our DFT code, HSE06 single point (11 atoms, 36 k-points): 15 s on 16 vCPUs (AMD EPYC).", "Our DFT code, r²SCAN single point with band energies (11 atoms, 147 k-points, bands at 4 k-points): 11 s on 4 vCPUs (Intel Xeon).", "Our DFT code, r²SCAN DFPT Γ-point phonons, permittivity and Born charges with their ground state (11 atoms, 60 k-points, further k-points of its own for the field's response): 20 s on 16 vCPUs (AMD EPYC).", "pydefect, finite-size charge corrections, 20 runs: 2 to 4 s each on 4 vCPUs, summing to 51 s.", "Its runs, timed or not, include those on the perfect crystal, and the semilocal search for the defect's structures."]}}